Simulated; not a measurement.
{"material": "Ag(001) on HfO₂(001) (tetragonal zirconia structure)", "family": "metal films on oxides and halides", "design": {"metal": "Ag(001)", "substrate": "t-HfO2(001)"}, "interface": "Ag(001) on HfO₂(001) (tetragonal zirconia structure)", "metal_structure": "fcc", "model": "A clean film on a clean face, at 0 K. It is strained to a common cell with at least six of its atoms to a layer, and never to a smaller one or a multiple of that, even where the two lattices match, so it usually meets the face at many different sites. The work of adhesion is the work to part them, or twice the metal's surface energy if that is less. The contact angle follows from it by the Young–Dupré equation.", "method": "r²SCAN+rVV10 with PAW at 450 eV, in the DFT code. The learned potential PET-MAD searched for the face's reconstruction and the film's placing, and DFT relaxed the lowest that it found, with the ceramic's lower half held and the film's outer layers rigid. There is no dipole correction. Each material's crystal and surface energy, and an insulator's band edges, were calculated once beforehand, and aren't among this design's timed runs.", "check_against_measurements": {"summary": "The work of adhesion was compared with published wetting, mostly read at second hand (Harding 1970, Ogino 1973, Li 1992, Gladkikh 2015, and others). Nearly all is of liquid drops, whose works were divided by 0.78, the median ratio of the liquids' measured tensions to the calculated surface energies. On 46 pairs, changes were 0.73 J/m² off, against 0.84 for predicting none, but changes of substrate alone were no better than predicting none, and Fe, Co and Ni on silica came out about 1 J/m² too low. So the least change is supported only for a change of metal. A single contact angle, fitted to all pairs, does better, at 0.60. Pairs that reacted in the laboratory were left out, though some are allowed here, such as Ti on MgO. The angle was not scored, and the height and the barrier are unchecked. Three pairs that were found later, on Y₂O₃ and BaTiO₃, were missed by 0.4 to 0.6 J/m², and leave those figures nearly as they are. Only 16 of the listed crystals were compared, so the rest are unchecked, as are films of Sb, Bi and compounds.", "properties": {"work of adhesion": {"bar": "missed, with an error in a change of 0.73 J/m² where at most 0.45 was allowed, and 73% of signs right where 80% were needed", "least_change_taken_as_resolved": "0.8 J/m²"}}, "failed": {"a work of adhesion's change between two substrates": "an error in a change of 0.68 J/m², against a bar of 0.45 and 0.60 for predicting no change"}}, "work_of_adhesion_J_per_m2": 0.7, "work_to_part_J_per_m2": 0.7, "work_to_part_before_sides_relax_J_per_m2": 0.75, "work_to_part_by_PET_MAD_J_per_m2": 0.45, "given_back_as_sides_relax_J_per_m2": {"film": 0.01, "ceramic": 0.04}, "contact_angle_degrees": 117, "metal_surface_energy_J_per_m2": 1.29, "ceramic_surface_energy_mean_of_both_faces_J_per_m2": 1.74, "first_layer_above_highest_ceramic_atom_angstrom": 2.17, "first_layer_to_nearest_ceramic_atom": {"Ag–O": {"least_angstrom": 2.3, "mean_angstrom": 2.65, "film_atoms": 8, "film_atoms_near_the_least": 5, "near_means_within_angstrom": 0.35}, "Ag–Hf": {"least_angstrom": 3.22, "mean_angstrom": 3.44, "film_atoms": 8, "film_atoms_near_the_least": 6, "near_means_within_angstrom": 0.35}}, "in_the_top_angstrom_of_a_cell_of_the_bare_face": "1 O and 1 Hf", "area_angstrom2": 63.7, "film_principal_strains": [-0.021, -0.021], "angle_as_laid_between_film_shortest_in_plane_bond_and_face_shortest_repeat_degrees": 18.4, "k_mesh": [3, 3, 1], "electron_barrier_with_HSE06_edges_eV": 1.52, "ceramic_HSE06_gap_on_its_mesh_eV": 6.36, "barrier_range_over_the_middle_atoms_eV": 0.3, "barrier_definition": "The bulk's HSE06 conduction edge, lined up on the electrostatic potential at the slab's middle atoms, less the slab's r²SCAN+rVV10 Fermi level. The range is the span of those atoms' line-ups. That span is between single sites of a thin, relaxed slab, and isn't the mean's error. In 173 test designs the innermost atoms alone moved the mean by at most about 0.25 eV.", "bulk_HSE06_and_r2SCAN_edges_seconds_on_16_CPUs": 11, "structure_relaxed_by_PET_MAD": {"cell_angstrom": [[3.569, 7.137, 0.0], [-7.137, 3.569, 0.0], [0.0, 0.0, 29.406]], "elements": ["O", "O", "O", "O", "O", "Hf", "Hf", "Hf", "Hf", "Hf", "O", "O", "O", "O", "O", "O", "O", "O", "O", "O", "Hf", "Hf", "Hf", "Hf", "Hf", "O", "O", "O", "O", "O", "O", "O", "O", "O", "O", "Hf", "Hf", "Hf", "Hf", "Hf", "O", "O", "O", "O", "O", "O", "O", "O", "O", "O", "Hf", "Hf", "Hf", "Hf", "Hf", "O", "O", "O", "O", "O", "Ag", "Ag", "Ag", "Ag", "Ag", "Ag", "Ag", "Ag", "Ag", "Ag", "Ag", "Ag", "Ag", "Ag", "Ag", "Ag", "Ag", "Ag", "Ag", "Ag", "Ag", "Ag", "Ag", "Ag", "Ag", "Ag", "Ag", "Ag", "Ag", "Ag", "Ag", "Ag"], "positions_angstrom": [[-1.844, 3.571, 5.5], [-1.844, 7.14, 5.5], [-5.413, 3.571, 5.5], [1.724, 3.571, 5.5], [1.724, 7.14, 5.5], [-3.631, 3.571, 6.44], [-3.631, 7.139, 6.44], [3.506, 7.139, 6.44], [-0.062, 3.571, 6.44], [-0.062, 7.139, 6.44], [-3.628, 5.355, 7.374], [-3.628, 8.924, 7.374], [-0.059, 1.786, 7.374], [-0.059, 5.355, 7.374], [-0.059, 8.924, 7.374], [-1.828, 3.57, 8.092], [-1.828, 7.139, 8.092], [-5.396, 3.57, 8.092], [1.741, 3.57, 8.092], [1.741, 7.139, 8.092], [-1.78, 5.355, 9.068], [-1.78, 8.923, 9.068], [-5.349, 5.355, 9.068], [1.788, 5.355, 9.068], [-1.78, 1.786, 9.068], [-3.569, 5.353, 10.091], [-3.569, 8.922, 10.091], [-0.0, 1.784, 10.091], [-0.0, 5.353, 10.091], [-3.569, 1.784, 10.091], [-1.795, 3.566, 10.745], [-1.793, 7.132, 10.732], [-5.363, 3.567, 10.729], [1.775, 3.563, 10.73], [1.773, 7.134, 10.737], [-3.572, 3.551, 11.677], [-3.566, 7.113, 11.67], [-7.135, 3.558, 11.672], [0.006, 3.551, 11.676], [-0.001, 7.121, 11.677], [-3.772, 5.333, 12.689], [-3.77, 8.905, 12.682], [-0.206, 1.772, 12.692], [-0.187, 5.336, 12.696], [-0.21, 8.908, 12.689], [-2.02, 3.554, 13.468], [-2.007, 7.107, 13.43], [-5.584, 3.554, 13.426], [1.551, 3.548, 13.431], [1.546, 7.135, 13.443], [-1.897, 5.338, 14.339], [-1.907, 8.901, 14.292], [-5.473, 5.337, 14.308], [1.662, 5.341, 14.294], [-1.909, 1.77, 14.344], [-3.7, 5.4, 15.3], [-3.705, 8.903, 15.276], [-0.124, 1.732, 15.306], [-0.11, 5.336, 15.317], [-0.166, 8.911, 15.31], [-4.805, 11.577, 17.634], [-3.88, 8.91, 17.602], [-8.333, 13.386, 17.633], [-7.488, 10.687, 17.577], [-6.569, 7.998, 17.602], [-2.143, 12.456, 17.682], [-10.164, 9.777, 17.594], [-5.668, 14.252, 17.647], [-3.899, 13.37, 19.736], [-3.009, 10.661, 19.729], [-7.467, 15.15, 19.732], [-6.578, 12.452, 19.719], [-5.683, 9.79, 19.688], [-4.79, 7.134, 19.702], [-9.257, 11.563, 19.688], [-8.358, 8.916, 19.704], [-4.79, 11.576, 21.868], [-3.898, 8.899, 21.868], [-8.358, 13.36, 21.868], [-7.466, 10.683, 21.868], [-6.574, 8.007, 21.868], [-2.113, 12.468, 21.868], [-10.142, 9.791, 21.868], [-5.682, 14.252, 21.868], [-3.898, 13.36, 23.906], [-3.005, 10.683, 23.906], [-7.466, 15.144, 23.906], [-6.574, 12.468, 23.906], [-5.682, 9.791, 23.906], [-4.79, 7.115, 23.906], [-9.25, 11.576, 23.906], [-8.358, 8.899, 23.906]]}, "structure_relaxed_by_DFT": {"cell_angstrom": [[3.569, 7.137, 0.0], [-7.137, 3.569, 0.0], [0.0, 0.0, 29.406]], "elements": ["O", "O", "O", "O", "O", "Hf", "Hf", "Hf", "Hf", "Hf", "O", "O", "O", "O", "O", "O", "O", "O", "O", "O", "Hf", "Hf", "Hf", "Hf", "Hf", "O", "O", "O", "O", "O", "O", "O", "O", "O", "O", "Hf", "Hf", "Hf", "Hf", "Hf", "O", "O", "O", "O", "O", "O", "O", "O", "O", "O", "Hf", "Hf", "Hf", "Hf", "Hf", "O", "O", "O", "O", "O", "Ag", "Ag", "Ag", "Ag", "Ag", "Ag", "Ag", "Ag", "Ag", "Ag", "Ag", "Ag", "Ag", "Ag", "Ag", "Ag", "Ag", "Ag", "Ag", "Ag", "Ag", "Ag", "Ag", "Ag", "Ag", "Ag", "Ag", "Ag", "Ag", "Ag", "Ag", "Ag"], "positions_angstrom": [[-1.844, 3.571, 5.5], [-1.844, 7.14, 5.5], [-5.413, 3.571, 5.5], [1.724, 3.571, 5.5], [1.724, 7.14, 5.5], [-3.631, 3.571, 6.44], [-3.631, 7.139, 6.44], [3.506, 7.139, 6.44], [-0.062, 3.571, 6.44], [-0.062, 7.139, 6.44], [-3.628, 5.355, 7.374], [-3.628, 8.924, 7.374], [-0.059, 1.786, 7.374], [-0.059, 5.355, 7.374], [-0.059, 8.924, 7.374], [-1.828, 3.57, 8.092], [-1.828, 7.139, 8.092], [-5.396, 3.57, 8.092], [1.741, 3.57, 8.092], [1.741, 7.139, 8.092], [-1.78, 5.355, 9.068], [-1.78, 8.923, 9.068], [-5.349, 5.355, 9.068], [1.788, 5.355, 9.068], [-1.78, 1.786, 9.068], [-3.569, 5.353, 10.091], [-3.569, 8.922, 10.091], [0.0, 1.784, 10.091], [0.0, 5.353, 10.091], [-3.569, 1.784, 10.091], [-1.79, 3.567, 10.729], [-1.786, 7.135, 10.709], [-5.357, 3.57, 10.7], [1.783, 3.566, 10.7], [1.777, 7.14, 10.714], [-3.574, 3.558, 11.703], [-3.561, 7.121, 11.696], [-7.132, 3.585, 11.693], [0.017, 3.571, 11.694], [0.003, 7.139, 11.704], [-3.674, 5.337, 12.661], [-3.663, 8.924, 12.649], [-0.058, 1.797, 12.662], [-0.076, 5.353, 12.676], [-0.122, 8.916, 12.678], [-1.918, 3.555, 13.448], [-1.92, 7.101, 13.382], [-5.466, 3.562, 13.37], [1.667, 3.578, 13.374], [1.675, 7.177, 13.402], [-1.898, 5.337, 14.373], [-1.927, 8.904, 14.271], [-5.478, 5.352, 14.286], [1.669, 5.372, 14.282], [-1.933, 1.794, 14.416], [-3.704, 5.447, 15.234], [-3.693, 8.903, 15.212], [-0.09, 1.716, 15.244], [-0.073, 5.42, 15.263], [-0.203, 8.836, 15.269], [-4.798, 11.581, 17.438], [-3.904, 8.911, 17.503], [-8.357, 13.395, 17.45], [-7.452, 10.69, 17.371], [-6.562, 7.964, 17.428], [-2.1, 12.463, 17.504], [-10.117, 9.804, 17.427], [-5.664, 14.249, 17.384], [-3.905, 13.378, 19.541], [-2.991, 10.68, 19.538], [-7.448, 15.138, 19.538], [-6.559, 12.468, 19.512], [-5.687, 9.804, 19.504], [-4.792, 7.122, 19.522], [-9.229, 11.56, 19.499], [-8.359, 8.907, 19.496], [-4.784, 11.578, 21.626], [-3.892, 8.902, 21.626], [-8.353, 13.362, 21.626], [-7.461, 10.686, 21.626], [-6.568, 8.009, 21.626], [-2.108, 12.47, 21.626], [-10.137, 9.794, 21.626], [-5.676, 14.255, 21.626], [-3.892, 13.362, 23.664], [-3.0, 10.686, 23.664], [-7.461, 15.147, 23.664], [-6.568, 12.47, 23.664], [-5.676, 9.794, 23.664], [-4.784, 7.117, 23.664], [-9.245, 11.578, 23.664], [-8.353, 8.902, 23.664]]}, "run_times": ["search of a film's placings with PET-MAD (92 atoms): 71 s on 16 vCPUs (AMD EPYC).", "r²SCAN+rVV10 relaxation of a slab, 5 runs (32 to 92 atoms): 27 to 1,337 s each on 16 vCPUs (AMD EPYC, Intel Xeon).", "r²SCAN+rVV10 levels of a slab (92 atoms): 75 s on 16 vCPUs (AMD EPYC)."]}